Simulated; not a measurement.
{"formula": "Tm5Ir4Si10", "space_group": "P4/mbm", "property": "electric field gradients and quadrupole couplings", "method": {"name": "r²SCAN", "program": "our DFT code", "known_error": "These runs use's own PAW data, which differ from the ground state's."}, "notes": ["The gradients are for atoms at rest. Vzz is the tensor's principal value of largest size. A coupling is the size of eQVzz/h, for the isotope's tabulated quadrupole moment Q (Stone, IAEA, INDC(NDS)-0833, 2021). A site's number counts its element's sites in the structure's order.", "Spin–orbit coupling is left out, which can move the gradients at and beside Ir. In our tests it moved some heavy elements' by next to nothing, and Bi's in Bi₂Se₃ by over half.", "In our tests on five metals of lanthanides with 4f in the core, each relaxed in both codes, our DFT code's and VASP's gradients at atoms other than the lanthanide and Pt differed by up to a quarter, and small ones and their asymmetries by more.", "Any hyperfine field from the 4f moments of Tm is left out.", "The remaining notes are on the crystal's structure and ground state.", "Tm is calculated as trivalent, with its 4f electrons held in the core, so their moment and levels are left out. Its PAW file is pslibrary's, regenerated with an added f projector that was set by agreement with VASP.", "The ground state's values with spin–orbit coupling are our DFT code's without it, plus the changes that VASP finds in r²SCAN, since our DFT code can't add it with our PAW files that hold 4f electrons in the core."], "caution": "Some of these results are doubtful; see the notes after them.", "values": {"sites": {"Tm1": {"Vzz_1e21_V_per_m2": null}, "Tm2": {"Vzz_1e21_V_per_m2": null}, "Tm3": {"Vzz_1e21_V_per_m2": null}, "Ir": {"Vzz_1e21_V_per_m2": -8.49, "asymmetry": 0.48, "Vzz_axis": "at right angles to c", "isotope": "191Ir", "quadrupole_coupling_size_MHz": 167, "highest_NQR_line_MHz": 86.9}, "Si1": {"Vzz_1e21_V_per_m2": -1.53, "asymmetry": 0.87}, "Si2": {"Vzz_1e21_V_per_m2": -4.65, "asymmetry": 0.18}, "Si3": {"Vzz_1e21_V_per_m2": 6.31, "asymmetry": 0.38}}}, "structure": {"cell": {"a": 12.52, "c": 4.206}, "sites": [["Tm", "2a", 0, 0, 0], ["Tm", "4h", 0.115, 0.615, 0.5], ["Tm", "4h", 0.3256, 0.8256, 0.5], ["Ir", "8i", 0.0198, 0.2449, 0], ["Si", "4g", 0.4337, 0.9337, 0], ["Si", "8i", 0.1645, 0.7987, 0], ["Si", "8j", 0.0033, 0.1557, 0.5]], "relaxed_in": "r²SCAN", "starting_structure": "a calculated one from the Materials Project"}, "ground_state": {"method": "r²SCAN", "program": "our DFT code", "energy_above_hull_meV_per_atom": 6, "magnetic_order_without_4f_moments": "none"}, "notes_on_the_results": {"notes": ["In 10²¹ V/m², Vzz comes out as +14.4 (asymmetry 0.00) at Tm1, +7.44 (asymmetry 0.92) at Tm2 and +10.8 (asymmetry 0.27) at Tm3. That isn't given as a value, since the 4f electrons are frozen as a round shell, which leaves out their own gradient.", "By Löwdin's projections in our DFT code, Ir's d orbitals hold 8.09 electrons, and dxy + dx²−y² − (dxz + dyz)/2 − dz² is −0.02, with z along the axis of Vzz. These counts move charge from anions to cations, so they compare only between sites with like neighbours, and to about 0.03 electron. A positive imbalance makes Vzz more positive, but uneven p orbitals, which aren't counted, often outweigh it.", "The gradient at Ir is less sure than the known error says.", "At Si1, Si2 and Si3, a coarser mesh of k-points may change the gradient by up to a quarter, or by 0.04 × 10²¹ V/m² where it is small.", "Where the asymmetry is near 1, Vzz's sign and axis say little."]}, "run_times": {"this_property": ["Our DFT code, r²SCAN single point with electric field gradients (38 atoms, 144 k-points): 97 s on 4 vCPUs (Intel Xeon).", "Our DFT code, r²SCAN single point with electric field gradients on a coarser k-mesh as a check (38 atoms, 80 k-points): 98 s on 4 vCPUs (Intel Xeon).", "Our DFT code, r²SCAN single point (38 atoms, 144 k-points): 42 s on 16 vCPUs (AMD EPYC).", "Together these used 24 vCPU-minutes."]}}